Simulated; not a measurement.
{"formula": "Ag2HgS2", "space_group": "P2_1/c", "property": "elastic stiffness", "method": {"name": "r²SCAN, from the stresses under strains of about 1% with the atoms relaxed, at 0 K", "program": "dft", "known_error": "In our tests of r²SCAN on semiconductors and insulators without moments, the bulk modulus was typically 6% from the measured one (167 crystals), and the shear modulus 4%, mostly too high (57)."}, "notes": ["The constants are the independent ones, in Voigt's notation, with x along a and y in the plane of a and b.", "The first three moduli are a polycrystal's, as Hill's means of Reuss's and Voigt's bounds, and they give the sound speeds and the Debye temperature. The hydrostatic bulk modulus is a single crystal's, in the limit of zero pressure. The minimum conductivity is Cahill's estimate of what vibrations alone would carry in the same solid fully disordered, at high temperature, and isn't the crystal's.", "An elastically stable crystal can still have unstable vibrations.", "The values leave out spin–orbit coupling.", "The remaining notes are on the crystal's structure and ground state.", "A real form can lie above another if it is made at high pressure or temperature. DFT can also misrank two forms, as r²SCAN puts rutile above anatase, and hcp Co above bcc.", "r²SCAN puts Cu's and Ag's filled d levels too high, so such a compound's gap is typically 0.6 to 1.1 eV too narrow, and can close."], "caution": "The crystal's structure or ground state is in some doubt; see the notes after the results.", "values": {"bulk_modulus_GPa": 60.3, "shear_modulus_GPa": 13.4, "young_modulus_GPa": 37.3, "poisson_ratio": 0.4, "elastically_stable": true, "elastic_constants_GPa": {"C11": 75.0, "C12": 58.8, "C13": 50.2, "C22": 94.7, "C23": 57.7, "C33": 75.0, "C44": 17.2, "C55": 11.1, "C66": 20.0, "C15": 5.6, "C25": -0.9, "C35": 10.4, "C46": 3.0}, "density_g_per_cm3": 7.69, "hydrostatic_bulk_modulus_GPa": 56.4, "bulk_modulus_bounds_GPa": [56.4, 64.2], "shear_modulus_bounds_GPa": [11.9, 14.9], "universal_anisotropy_index": 1.4, "bulk_over_shear_modulus": 4.51, "young_moduli_along_x_y_z_GPa": [32.7, 33.4, 27.1], "linear_compressibilities_along_x_y_z_per_TPa": [8.1, -1.2, 10.8], "longitudinal_sound_speed_km_per_s": 3.19, "transverse_sound_speed_km_per_s": 1.32, "mean_sound_speed_km_per_s": 1.49, "debye_temperature_K": 162, "minimum_lattice_thermal_conductivity_W_per_m_K": 0.43}, "measured": ["Measured: density 7.846 g/cm³ (imiterite, calculated from cell, X-ray)."], "structure": {"cell": {"a": 4.128, "b": 7.926, "c": 6.727, "beta": 109.4}, "sites": [["Ag", "4e", 0.381, 0.1489, 0.5959], ["Hg", "2a", 0, 0, 0], ["S", "4e", 0.1904, 0.6265, 0.2354]], "relaxed_in": "r²SCAN", "starting_structure": "a measured one from the Crystallography Open Database"}, "ground_state": {"method": "r²SCAN", "program": "dft", "energy_above_hull_meV_per_atom": 12, "magnetic_order": "none"}, "notes_on_the_results": {"notes": ["The remaining notes are on the crystal's structure and ground state.", "The crystal lies 12 meV per atom above another structure of this formula, one from Alexandria in space group C2/m."]}, "run_times": {"this_property": ["r²SCAN relaxation in a fixed cell for the elastic constants, 9 runs (10 atoms, 264 k-points): from 10 s (1 step) to 38 s (5 steps) on 16 vCPUs (AMD EPYC), summing to 3.8 min."]}}